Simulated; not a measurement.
{"reaction": "TiCl4(OMe2) → TiCl4 + Me2O", "what": "Loss of OMe2 from tetrachloro(dimethyl ether)titanium as a neutral molecule, in the gas", "ligands": {"OMe2": "dimethyl ether"}, "about": "Each species is calculated as one uncharged molecule in vacuum, in its lowest form found, whatever its form in a real solid, liquid or vapour. Molecules are chosen to fill series, and some have never been made.", "series": ["Loss of OMe2 from MCl4(OMe2) as a neutral molecule, in the gas", "Loss of L from TiCl4L as a neutral molecule, in the gas", "Loss of OMe2 from Ti(OMe2)Z4 as a neutral molecule, in the gas"], "method": {"program": "The DFT code, in Gaussian basis sets, with all electrons and scalar relativity (X2C).", "structures": "Shapes, conformers and spins were searched with the learned potential OrbMol-v2. The lowest few of each spin were then relaxed in PBE0-D3(BJ), which also gave the harmonic vibrations. That used x2c-TZVPPall on C and H, and the energies' basis on other atoms.", "energies": "Single points on those structures, each with a search for lower electronic states, in x2c-TZVPPall (quadruple zeta from K on) with added diffuse functions, and with no counterpoise correction. Open shells are unrestricted, and so is a singlet where that lowers it. Each species has the spin that is lowest in ωB97M-V, which is the main method. ωB97M(2) is a double hybrid.", "CCSD(T)": "On restricted Hartree–Fock orbitals, in x2c-TZVPPall, plus MP2's change on going to x2c-QZVPPall with added diffuse functions. Hf to Hg instead have cc-pwCVTZ-PP and cc-pwCVQZ-PP, with core potentials. The valence is correlated, with any shells just under it, and the rest is frozen. It isn't extrapolated to a complete basis.", "thermal_terms": "An ideal gas at 1 bar, of rigid rotors with PBE0-D3(BJ)'s unscaled harmonic vibrations. The entropy of modes under about 100 cm⁻¹ is damped by Grimme's formula. Only one conformer counts, so entropies and free energies of floppy molecules are rough. All the methods share these terms, and the spin–orbit shift.", "charges_and_bond_orders": "Intrinsic charges and spin populations come from the DFT code's own form of intrinsic atomic orbitals, and bond orders are Wiberg–Mayer indices in similar orbitals.", "spin_orbit_coupling": "Only degenerate radicals' first-order lowering is counted, from their PBE0 orbitals, or for a free atom from the DFT code's built-in PBE atom."}, "check_against_measurements": "This reaction counts as unchecked, as the check had too few cases like it. On 25 measured binding enthalpies of neutral ligands (mostly CO on transition metals, and amines and ethers on group 13), ωB97M-V is off by a mean of 13 kJ/mol (12%), and misses the marks that were set beforehand.", "check_of_the_search": "Of 139 random reactions that were searched again, with 2.5 times the effort and other random starts, 0 of 263 species and 2 of 32 saddles came out over 4 kJ/mol lower. The largest fall in a barrier was 41 kJ/mol (13%). The reaction enthalpies moved by a mean of 0.1 kJ/mol (0.04%). That leaves out 1 whose repeat hadn't ended.", "products_less_reactants": {"enthalpy_at_298_K_kJ_per_mol": {"ωB97M-V": 39.2, "PBE0-D3(BJ)": 34.1, "r²SCAN-D4": 35.8, "ωB97M(2)": 41.3, "CCSD(T)": 43.7}, "agreement": "The 5 values agree on its sign. They span 10 kJ/mol, or 25% of ωB97M-V's.", "its_parts_kJ_per_mol": {"ωB97M-V electronic energy": 46.5, "spin–orbit shift": 0.0, "PBE0-D3(BJ) zero-point energy": -7.1, "heating to 298 K": -0.2}, "PBE0-D3(BJ)_entropy_at_298_K_J_per_mol_K": 150, "ωB97M-V_Gibbs_energy_at_1_bar_kJ_per_mol": {"298 K": -6, "500 K": -37, "700 K": -68}, "D3(BJ)_dispersion's_part_of_PBE0's_value_kJ_per_mol": 19.4}, "the_broken_bond_in_PBE0-D3(BJ)": {"ligand": "OMe2", "distances_Å": {"Ti–O": 2.309}, "bond_order": 0.22, "relaxed_force_constant_N_per_m": 38, "ligand's_intrinsic_charge_e": 0.11, "ligand's_Bader_charge_e": 0.04, "electronic_energy_to_part_the_unrelaxed_fragments_kJ_per_mol": 88, "their_relaxation_afterwards_kJ_per_mol": {"the rest": -42, "the ligand": -4}}, "ceilings_on_the_rate": {"method": "A rough ceiling, as no path was searched: the equilibrium constant, times the rate at which the two products would rejoin if every collision of hard spheres 5 Å across did so, and at most kT/h. A barrier to rejoining, a change of spin or the need to line up makes the real rate lower, perhaps by powers of ten. It's the forward rate alone, in the high-pressure limit, so a small molecule at a reactor's pressure can be far slower, and a surface far faster. The rates aren't checked against measurements, and an error of 10 kJ/mol changes one 8-fold at 300 °C. The methods share their entropies, whose error can be tenfold too, and isn't in the spread.", "200 °C": {"log10_of_the_rate_per_s": {"ωB97M-V": 13.0, "PBE0-D3(BJ)": 13.0, "r²SCAN-D4": 13.0, "ωB97M(2)": 13.0, "CCSD(T)": 12.9}, "spread_across_methods_in_powers_of_ten": 0.1, "at the cap that kT/h sets": ["ωB97M-V", "PBE0-D3(BJ)", "r²SCAN-D4", "ωB97M(2)"]}, "300 °C": "In every method it's at the cap that kT/h sets, 10^13.1 per s, so the energies don't limit it.", "400 °C": "In every method it's at the cap that kT/h sets, 10^13.1 per s, so the energies don't limit it."}, "species": [{"species": "TiCl4(OMe2)", "name": "tetrachloro(dimethyl ether)titanium", "formula": "C2H6Cl4OTi", "spin": "singlet", "starts_relaxed": {"by the learned potential": 40, "by DFT, until clearly higher": 2}, "in_PBE0-D3(BJ)": {"bonds_to_the_centre": [{"ligand": "Cl", "count": 2, "distances_Å": {"Ti–Cl": 2.197}, "bond_order": 1.0, "relaxed_force_constant_N_per_m": 218, "ligand's_intrinsic_charge_e": -0.33}, {"ligand": "Cl", "count": 1, "distances_Å": {"Ti–Cl": 2.212}, "bond_order": 0.96, "relaxed_force_constant_N_per_m": 203, "ligand's_intrinsic_charge_e": -0.36}, {"ligand": "Cl", "count": 1, "distances_Å": {"Ti–Cl": 2.187}, "bond_order": 1.08, "relaxed_force_constant_N_per_m": 230, "ligand's_intrinsic_charge_e": -0.3}, {"ligand": "OMe2", "count": 1, "distances_Å": {"Ti–O": 2.309}, "bond_order": 0.22, "relaxed_force_constant_N_per_m": 38, "ligand's_intrinsic_charge_e": 0.11}], "angles_degrees": {"Cl–Ti–Cl": [96, 97, 116, 120], "Cl–Ti–O": [81, 84, 178]}, "centre's_charge_e": {"intrinsic": 1.21, "Bader": 2.12}, "dipole_moment_D": 4.75, "highest_filled_level_eV": -8.73, "orbital_gap_eV": 5.32, "zero_point_energy_kJ_per_mol": 232.0, "entropy_at_298_K_J_per_mol_K": 465, "strongest_harmonic_infrared_bands_[cm⁻¹,km/mol]": [[439, 191], [481, 271], [940, 90], [1097, 62], [3045, 64]], "atoms_Å": "Ti 0.000 0.000 0.000; Cl 0.505 -0.757 -1.999; Cl -0.591 2.115 0.265; Cl 2.050 0.233 0.725; Cl -0.636 -1.506 1.467; C -2.523 0.485 -1.978; O -2.178 -0.154 -0.752; C -3.239 0.003 0.186; H -2.627 1.562 -1.824; H -1.732 0.287 -2.694; H -3.464 0.069 -2.342; H -2.986 -0.560 1.078; H -3.367 1.060 0.434; H -4.160 -0.389 -0.251"}}, {"species": "TiCl4", "name": "titanium tetrachloride", "formula": "Cl4Ti", "spin": "singlet", "starts_relaxed": {"by the learned potential": 16, "by DFT, until clearly higher": 3}, "in_PBE0-D3(BJ)": {"bonds_to_the_centre": [{"ligand": "Cl", "count": 4, "distances_Å": {"Ti–Cl": 2.163}, "bond_order": 1.08, "relaxed_force_constant_N_per_m": 269, "ligand's_intrinsic_charge_e": -0.29}], "angles_degrees": {"Cl–Ti–Cl": [109]}, "centre's_charge_e": {"intrinsic": 1.18, "Bader": 2.06}, "dipole_moment_D": 0.0, "highest_filled_level_eV": -9.63, "orbital_gap_eV": 5.93, "zero_point_energy_kJ_per_mol": 15.2, "entropy_at_298_K_J_per_mol_K": 351, "strongest_harmonic_infrared_bands_[cm⁻¹,km/mol]": [[509, 438]], "atoms_Å": "Ti 0.000 0.000 0.000; Cl 1.561 -1.172 -0.932; Cl 0.659 2.050 0.199; Cl -0.437 -0.809 1.957; Cl -1.782 -0.070 -1.223"}}, {"species": "Me2O", "name": "dimethyl ether", "formula": "C2H6O", "smiles": "COC", "spin": "singlet"}], "run_times": ["search over shapes, conformers and spins, with the learned potential OrbMol-v2, 3 runs (5 to 14 atoms): 13 to 91 s each on 4 vCPUs (AMD EPYC).", "PBE0-D3(BJ) relaxations and vibrations, in the DFT code (14 atoms): 251 s on 8 vCPUs (AMD EPYC).", "single points in four functionals, with PBE0's charges and bond orders, in the DFT code (14 atoms): 133 s on 8 vCPUs (AMD EPYC).", "PBE0-D3(BJ) relaxations and vibrations, in the DFT code, 2 runs (5 to 9 atoms): 11 to 136 s each on 4 vCPUs (AMD EPYC).", "single points in four functionals, with PBE0's charges and bond orders, in the DFT code, 2 runs (5 to 9 atoms): 22 to 36 s each on 4 vCPUs (AMD EPYC).", "CCSD(T) in a triple-zeta basis, and MP2 in a quadruple-zeta one, in the DFT code (14 atoms): 328 s on 16 vCPUs (AMD EPYC).", "CCSD(T) in a triple-zeta basis, and MP2 in a quadruple-zeta one, in the DFT code, 2 runs (5 to 9 atoms): 9 to 25 s each on 8 vCPUs (AMD EPYC).", "PBE0-D3(BJ) single points of the two unrelaxed fragments, in the DFT code (5 atoms): 8 s on 4 vCPUs (AMD EPYC)."]}